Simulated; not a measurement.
{"formula": "Ru3Sn7", "space_group": "Im-3m", "property": "relaxed structure and ground state", "method": {"name": "AM05", "program": "VASP 6.6.1", "in_general": "The crystal is relaxed with density functional theory in VASP, a plane-wave PAW code, using AM05, a GGA functional, with spin. DFT starts from a learned potential's guess (PET-MAD or PET-OMat) where that lies near the starting structure, and from the starting structure too where the guess goes far. A few collinear magnetic orders are tried wherever a moment survives, and the relaxation keeps the starting symmetry unless such an order lowers it. All this is at 0 K, for perfectly ordered crystals, without zero-point energy, spin–orbit coupling, a Hubbard U or long-range dispersion forces. VASP gives the energies, forces and stresses, and our own optimiser moves the atoms and the cell, with the stress corrected for the finite cutoff."}, "values": {"volume_Å3_per_atom": 20.28, "density_g_per_cm3": 9.29, "formation_energy_eV_per_atom": -0.238, "band_gap_eV": 0.0, "magnetic_order": "none"}, "structure": {"cell": {"a": 9.327}, "sites": [["Ru", "12e", 0.3453, 0, 0], ["Sn", "12d", 0.25, 0, 0.5], ["Sn", "16f", 0.1608, 0.1608, 0.1608]], "relaxed_in": "AM05", "starting_structure": "a measured one from the Crystallography Open Database", "before_relaxation": {"space_group": "Im-3m", "cell": {"a": 9.353}, "sites": [["Ru", "12e", 0.3451, 0, 0], ["Sn", "12d", 0.25, 0, 0.5], ["Sn", "16f", 0.1611, 0.1611, 0.1611]]}}, "measured": ["Measured at an unlisted temperature: a = 9.353 Å (Eriksson and Lanner, Acta Crystallographica E, 2001; COD 2200583). The relaxed volume is 0.8% smaller. In the measured cell, the relaxed fractional coordinates put every atom within 0.01 Å of its measured place."], "notes_on_the_results": {"notes": ["Relaxed Ru₃Sn₇: space group Im-3m, 20 atoms in the primitive cell, 20.28 Å³ per atom, 9.29 g/cm³", "Neighbours: Ru has 8 Sn (4 at 2.73 and 4 at 2.74 Å) and 1 Ru at 2.89 Å. Sn1 has 4 Ru at 2.74 Å and 4 Sn at 3.30 Å. Sn2 has 3 Ru at 2.73 Å and 4 Sn (1 at 2.88 and 3 at 3.00 Å).", "Formation energy: −0.238 eV per atom, from hcp Ru (space group P6_3/mmc) and grey Sn (space group Fd-3m).", "Magnetism: no moments. No lower state came from starting with parallel spins.", "Band gap (AM05): none, so it is a metal. The density of states at the Fermi level, averaged over about 0.1 eV, is 0.41 per eV per atom."]}, "run_times": {"this_calculation": ["VASP, AM05 single point, 5 runs (20 atoms): from 72 s (4×4×4 k-mesh) to 2.8 min (4×4×4 k-mesh, spin-polarised, light settings) on 32 vCPUs, summing to 9.8 min.", "The learned potential PET-OMat, finite-difference Hessian to precondition DFT's relaxation (20 atoms): 7 s on 4 vCPUs (Intel Xeon).", "VASP, AM05 relaxation (20 atoms, 3×3×3 k-mesh, 3 steps): 2.8 min on 32 vCPUs (AMD EPYC).", "VASP, AM05 single point with band energies (20 atoms, 5×5×5 k-mesh, bands at 32 k-points): 6.5 min on 32 vCPUs (AMD EPYC).", "Together these used 10 vCPU-hours."]}}